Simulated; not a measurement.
{"formula": "SrAg2CuCl6", "space_group": "P1", "property": "refractive index and optical absorption", "method": {"name": "r²SCAN+rVV10 by independent particles, moved to HSE06's gap, without excitons, local fields, phonons or spin–orbit coupling", "program": "dft", "known_error": "We have no test on magnets, and in our tests on 54 other crystals with direct gaps over 1.2 eV, it missed the refractive index measured below the gap by 3% on average."}, "notes": ["The onsets share the error of HSE06's gap. In our tests on 44 magnetic insulators of 3d metals, HSE06 missed the measured gap, mostly an edge of absorption, by 0.7 eV on average, and was usually too wide.", "The remaining notes are on the crystal's structure and ground state.", "r²SCAN binds monovalent Cu in halides too weakly against divalent Cu and the metal, by 0.3 to 0.5 eV for each Cu atom in our tests against measurement. So it makes the real CuCl, CuBr and CuI unstable, and halides with less Cu too stable.", "Without a U, the gap in r²SCAN+rVV10 of a compound with moments on an open d shell can be several times too narrow.", "r²SCAN+rVV10 can choose the wrong magnetic order, or give one to a crystal that really has none."], "caution": "Some of these results are doubtful; see the notes after them.", "values": {"refractive_index_at_long_wavelengths": 2.01, "electronic_permittivity": 4.04, "refractive_index_at_589_nm": 1.35, "refractive_index_at_589_nm_by_polarisation": {"at 29° from a": 0.53, "at 16° from c": 1.67, "at 54° from b": 1.85}, "birefringence_at_long_wavelengths": 0.336, "birefringence_at_589_nm": 1.317, "abbe_number": null, "onset_of_direct_absorption_at_1_per_μm_eV": 1.85, "onset_above_band_gap_eV": 0.01, "onset_of_direct_absorption_at_10_per_μm_eV": 1.88, "direct_absorption_at_589_nm_per_μm": 14, "efficiency_of_an_ideal_solar_cell_0.5_μm_thick_by_direct_absorption_percent": 25.9}, "structure": {"cell": {"a": 6.675, "b": 6.625, "c": 6.908, "alpha": 116.06, "beta": 90.53, "gamma": 115.12}, "sites": [["Ag", "1a", 0, 0, 0], ["Ag", "1a", 0.5017, 0.9868, 0.5261], ["Sr", "1a", 0.7977, 0.568, 0.394], ["Cu", "1a", 0.3087, 0.585, 0.9131], ["Cl", "1a", 0.1002, 0.7494, 0.145], ["Cl", "1a", 0.2181, 0.7203, 0.6836], ["Cl", "1a", 0.3746, 0.4479, 0.1516], ["Cl", "1a", 0.529, 0.4404, 0.6951], ["Cl", "1a", 0.6758, 0.0444, 0.1815], ["Cl", "1a", 0.9127, 0.0899, 0.6844]], "relaxed_in": "r²SCAN+rVV10", "starting_structure": "a calculated one from the Alexandria database"}, "ground_state": {"method": "r²SCAN+rVV10", "program": "dft", "energy_above_hull_meV_per_atom": 77, "magnetic_order": "antiferromagnetic"}, "notes_on_the_results": {"notes": ["Every transition is moved up by 1.34 eV, which makes the least direct gap 1.85 eV, as in HSE06. That is also its band gap, to within 0.02 eV.", "The transition across r²SCAN+rVV10's least direct gap is weak: its Kane energy 2|p|²/m is 0.04 eV, as a mean over polarisations. No transition at that point up to 3.0 eV higher has a mean Kane energy of 1 eV. But absorption is strong just above that gap, so the transition across the least direct gap doesn't describe the edge.", "The polarisations' onsets lie close together: their spread, from where one reaches 1 per μm to where all do, is 0.02 eV.", "Up to 9 eV, the mean ε₂, smoothed by 0.1 eV, has peaks of 3.8 at 2.0 eV, 0.81 at 3.2 eV and 0.59 at 4.5 eV.", "Light of 589 nm lies above the direct gap, so the index there is the real part of a complex one, which we haven't tested and which can change fast with the wavelength. The mean index doesn't rise from 656 nm to 486, where it is 2.81 and 1.73, so it has no Abbe number.", "The mean indices, the absorption, its onsets and the efficiency are from n and k averaged over the three principal polarisations, whose permittivities are the eigenvalues of the complex tensor. The electronic permittivity is the mean of those eigenvalues in the static limit, and so needn't be the mean index squared. At 589 nm the three polarisations have indices of 0.54, 1.66 and 1.85, and coefficients 4πk/λ of 38, 3.4 and 1.2 per μm. Where the polarisations differ much, a real film or powder can be far from their mean, depending on its grains' size and orientation. For the first polarisation, ε₁ is negative, and a flat face would reflect 61% of the light, so the coefficient says how fast light dies away inside the crystal, and not how much of a beam is absorbed. Strong transitions at lower photon energies push at least one polarisation's ε₁ near or below zero there. Local fields and those transitions' lifetimes would move and weaken that resonance, so the values at this wavelength are only rough.", "Sunlight (AM1.5G) offers 18.5 mA/cm² above the band gap of 1.84 eV, of which a film 500 nm thick on a mirror, with no reflection at its front, absorbs 18.2. With only the radiative loss of a perfect absorber with that gap, a film's efficiency would be 25.9%. That is as uncertain as the absorption near the edge.", "The shift exceeds the gap that it corrects, so the strength of the absorption near the edge is uncertain. Where that absorption is strong, the index is uncertain too, even at long wavelengths. In a magnet one shift for all transitions is crude, and those within an ion's own shell, which colour many such crystals, are missing."]}, "run_times": {"this_property": ["HSE06 single point with band energies (20 atoms, 18 k-points, bands at 10 k-points, spin-polarised): 1.7 min on 16 vCPUs (AMD EPYC).", "r²SCAN+rVV10 single point with independent-particle optics (20 atoms, 90 k-points, 208 bands, k·p interpolation between the k-points, spin-polarised): 1.9 min on 16 vCPUs (AMD EPYC).", "r²SCAN+rVV10 single point with independent-particle optics (20 atoms, 90 k-points, 1 k-point for the optics, 40 empty bands, spin-polarised): 76 s on 16 vCPUs (AMD EPYC).", "Together these used 78 vCPU-minutes."]}}